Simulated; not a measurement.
{"formula": "YCr6Ge6", "space_group": "Amm2", "property": "magnetic ground state among collinear orders", "method": {"name": "r²SCAN", "program": "dft", "known_error": "On metals of V to Ni other than oxides and halides in our tests, it told rightly whether a magnet has a net moment or is an antiferromagnet in 82 of 96, made strong magnets' net moments 14% too large on average, and gave moments to 13 of 22 that have no magnetic order. Its competing phases and elements may have used one too. Put on one zero, their energies agreed within 0.13 meV per atom in nine of ten, but about one magnetic run in fifty ended in another state."}, "notes": ["The moments are spins alone, and a site's is that within a sphere whose radius is about 0.4 of its atom's shortest bond.", "A label such as Cr1 counts that element's sites, in the structure's order.", "r²SCAN can give a metal moments that are too large, or that the real one lacks, and can choose the wrong order.", "r²SCAN's large moments on Cr made several metals' volumes over 5% too large in our tests."], "caution": "Some of these results are doubtful; see the notes after them.", "values": {"magnetic_order": "antiferromagnetic", "kind_of_order_is_decided_in_this_method": true, "net_moment_μB_per_formula_unit": 0.0, "site_moments_μB": {"Y": [0.05, -0.05], "Cr1": [2.83, -2.83], "Cr2": [2.77, -2.77], "Ge2": [0.04, -0.04], "Ge3": [0.04, -0.04], "Ge1": [0.05, -0.05]}, "list_of_orders": [{"order": "the ground state's order (spins opposed in 2/3 of the Cr–Cr pairs at 2.68 Å, none at 4.12 Å, none at 4.17 Å and 1/3 at 4.64 Å)", "energy_meV_per_magnetic_atom": -257}, {"order": "spins opposed in 2/3 of the Cr–Cr pairs at 2.68 Å, none at 4.12 Å, all at 4.17 Å and 1/3 at 4.64 Å", "energy_meV_per_magnetic_atom": -234}, {"order": "spins opposed in 2/3 of the Cr–Cr pairs at 2.68 Å, none at 4.12 Å, none at 4.17 Å and 2/3 at 4.64 Å", "energy_meV_per_magnetic_atom": -229}, {"order": "spins opposed in 2/3 of the Cr–Cr pairs at 2.68 Å, all at 4.12 Å, none at 4.17 Å and 1/3 at 4.64 Å", "energy_meV_per_magnetic_atom": -193}, {"order": "parallel spins", "energy_meV_per_magnetic_atom": 0}]}, "structure": {"cell": {"a": 8.286, "b": 9.376, "c": 5.295}, "sites": [["Y", "2a", 0, 0, 0], ["Cr", "4c", 0.253, 0, 0.4798], ["Cr", "8f", 0.2508, 0.2437, 0.2621], ["Ge", "4c", 0.3473, 0, 0.9801], ["Ge", "4d", 0, 0.1619, 0.5073], ["Ge", "4e", 0.5, 0.1647, 0.5145]], "relaxed_in": "r²SCAN", "starting_structure": "a calculated one from the Materials Project"}, "measured": ["Measurements find no magnetic order, down to 0.4 K, from the heat capacity, on a single crystal, for the crystal whose published structure has space group P6/mmm (Ishii et al., arXiv:1212.1976, 2012)."], "ground_state": {"method": "r²SCAN", "program": "dft", "energy_above_hull_meV_per_atom": 0}, "notes_on_the_results": {"notes": ["By their coarse meshes of k-points, the list's energies can be several meV off.", "The crystal's relaxation began in space group P6/mmm with 13 atoms in the primitive cell, and didn't keep that symmetry.", "Spins are opposed in all of the Cr1–Cr2 pairs at 2.56 Å and in all of the Cr2–Cr2 pairs at 2.65 Å. The spins form (001) layers 1.1 to 1.5 Å apart, two up and two down. In the usual hexagonal axes of the undistorted crystal, they are (110) layers.", "This is the lowest state found from 30 collinear starts. The list's distances and energies, per Cr, are from rougher runs with fewer k-points, on one structure close to the final one. With the two compared states relaxed and with the full k-points, this state lies 242 meV per Cr below parallel spins. The list leaves out further states, from −187 up.", "By our own fit to the orders' energies, the Cr–Cr pairs at 2.68 Å favour opposed spins, yet this order has 1/3 of them parallel. So a non-collinear order, which this search leaves out, is likely to be lower."]}}